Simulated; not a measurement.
{"series": "The ions of VX4, in the gas", "what_changes": "the ligand X", "about": "These values are gathered from the members' own records, and the series may have further members that aren't given here. A pair of members is compared in the methods that have both. The methods disagree on it if two put it in opposite orders, each by more than any stated margin, and it's otherwise too close to tell if one is within that margin. Signs are counted likewise. A percentage is null where the mean size is within the margin. Agreement between methods doesn't show that they're right.", "quantities": [{"quantity": "the vertical ionisation energy, in eV", "methods_and_checks": ["Single points in PySCF, in a triple-zeta basis with diffuse functions (quadruple zeta for CCSD(T)), on ωB97X-D3(BJ) structures, with a shared spin–orbit shift and, unless the value is vertical, zero-point energy. A member may never have been made. The check that follows covers only the members that are marked as within it. On 24 measured vertical ionisation energies of transition metals' compounds (d⁰ and d¹⁰ halides and oxides, metallocenes and two carbonyls), ωB97M-V is off by a mean of 0.22 eV (2.3%), which passes the limit of 5% that was set beforehand, as do its trends."], "members": [{"member": "VH4 (X = H)", "ωB97M-V": 9.45, "PBE0-D3(BJ)": 9.49, "r²SCAN-D4": 9.34, "B2GP-PLYP-D3(BJ)": 9.2, "CCSD(T)": 9.18}, {"member": "VMe4 (X = Me)", "ωB97M-V": 7.43, "PBE0-D3(BJ)": 7.34, "r²SCAN-D4": 7.03, "B2GP-PLYP-D3(BJ)": 7.0, "CCSD(T)": 7.23}, {"member": "VEt4 (X = Et)", "ωB97M-V": 6.9, "PBE0-D3(BJ)": 6.78, "r²SCAN-D4": 6.47, "B2GP-PLYP-D3(BJ)": 6.39}, {"member": "V(vinyl)4 (X = vinyl, vinyl)", "ωB97M-V": 7.42, "PBE0-D3(BJ)": 7.26, "r²SCAN-D4": 6.9, "B2GP-PLYP-D3(BJ)": 6.79}, {"member": "VF4 (X = F)", "note": "ωB97M-V is 0.49 eV from CCSD(T) for this value, so the main value is unsure. CCSD(T) is unsure, since its triples move it by 1.44 eV for this value. Its own record has more doubts.", "ωB97M-V": 11.2, "PBE0-D3(BJ)": 11.03, "r²SCAN-D4": 10.22, "B2GP-PLYP-D3(BJ)": 10.41, "CCSD(T)": 10.71}, {"member": "VCl4 (X = Cl)", "note": "ωB97M-V is 0.75 eV from CCSD(T) for this value, so the main value is unsure. CCSD(T) is unsure, since its triples move it by 1.27 eV for this value.", "ωB97M-V": 9.72, "PBE0-D3(BJ)": 9.44, "r²SCAN-D4": 8.86, "B2GP-PLYP-D3(BJ)": 8.36, "CCSD(T)": 8.97}, {"member": "VBr4 (X = Br)", "note": "ωB97M-V is 0.86 eV from CCSD(T) for this value, so the main value is unsure. CCSD(T) is unsure, since its triples move it by 1.20 eV for this value. Its own record has more doubts.", "ωB97M-V": 9.24, "PBE0-D3(BJ)": 8.88, "r²SCAN-D4": 8.35, "B2GP-PLYP-D3(BJ)": 7.56, "CCSD(T)": 8.37}, {"member": "VI4 (X = I)", "note": "ωB97M-V is 0.96 eV from CCSD(T) for this value, so the main value is unsure. CCSD(T) is unsure, since its triples move it by 1.09 eV for this value. Its own record has more doubts.", "ωB97M-V": 8.58, "PBE0-D3(BJ)": 8.18, "r²SCAN-D4": 7.69, "B2GP-PLYP-D3(BJ)": 6.56, "CCSD(T)": 7.62}, {"member": "V(NCO)4 (X = NCO, isocyanato)", "note": "ωB97M-V lies 0.38 eV outside the other functionals' range for this value, so the main value is unsure. In smaller compounds of transition metals where it did so, CCSD(T) usually lay towards the others.", "ωB97M-V": 9.23, "PBE0-D3(BJ)": 8.84, "r²SCAN-D4": 8.18, "B2GP-PLYP-D3(BJ)": 7.78}, {"member": "V(NH2)4 (X = NH2, amido)", "note": "ωB97M-V is 0.44 eV from CCSD(T) for this value, so the main value is unsure. CCSD(T) is unsure, since its triples move it by 0.77 eV for this value.", "ωB97M-V": 7.75, "PBE0-D3(BJ)": 7.6, "r²SCAN-D4": 7.17, "B2GP-PLYP-D3(BJ)": 6.98, "CCSD(T)": 7.31}, {"member": "V(NHMe)4 (X = NHMe, methylamido)", "ωB97M-V": 7.15, "PBE0-D3(BJ)": 6.95, "r²SCAN-D4": 6.52, "B2GP-PLYP-D3(BJ)": 6.21}, {"member": "V(NMe2)4 (X = NMe2, dimethylamido)", "ωB97M-V": 6.9, "PBE0-D3(BJ)": 6.67, "r²SCAN-D4": 6.25, "B2GP-PLYP-D3(BJ)": 5.83}, {"member": "V(NEtMe)4 (X = NEtMe, ethylmethylamido)", "ωB97M-V": 6.76, "PBE0-D3(BJ)": 6.52, "r²SCAN-D4": 6.1, "B2GP-PLYP-D3(BJ)": 5.67}, {"member": "V(OH)4 (X = OH, hydroxo)", "note": "ωB97M-V is 0.48 eV from CCSD(T) for this value, so the main value is unsure. CCSD(T) is unsure, since its triples move it by 1.10 eV for this value.", "ωB97M-V": 8.87, "PBE0-D3(BJ)": 8.68, "r²SCAN-D4": 8.05, "B2GP-PLYP-D3(BJ)": 8.05, "CCSD(T)": 8.38}, {"member": "V(OMe)4 (X = OMe, methoxo)", "ωB97M-V": 7.79, "PBE0-D3(BJ)": 7.53, "r²SCAN-D4": 6.92, "B2GP-PLYP-D3(BJ)": 6.72}, {"member": "V(SH)4 (X = SH, sulfanyl)", "note": "ωB97M-V is 0.53 eV from CCSD(T) for this value, so the main value is unsure. CCSD(T) is unsure, since its triples move it by 0.76 eV for this value.", "ωB97M-V": 8.73, "PBE0-D3(BJ)": 8.56, "r²SCAN-D4": 8.16, "B2GP-PLYP-D3(BJ)": 7.61, "CCSD(T)": 8.21}, {"member": "V(SMe)4 (X = SMe, methanethiolato)", "note": "The double hybrid lies 0.60 eV outside the other functionals' range for this value. Either side may be wrong, as where one determinant describes a species badly.", "ωB97M-V": 8.03, "PBE0-D3(BJ)": 7.81, "r²SCAN-D4": 7.43, "B2GP-PLYP-D3(BJ)": 6.83}], "agreement": {"margin": 0.05, "all methods": {"on_each_member's_sign": {"agree": 17, "disagree": 0}, "on_each_pair's_order": {"agree": 114, "disagree": 15, "too_close_to_tell": 7}}, "PBE0-D3(BJ) against ωB97M-V": {"on_each_member's_sign": {"agree": 17, "disagree": 0}, "on_each_pair's_order": {"agree": 131, "disagree": 0, "too_close_to_tell": 5}, "mean_difference": -0.211, "mean_absolute_difference_as_percent_of_the_mean_size": 2.6, "mean_absolute_difference_in_changes_between_members_as_percent_of_their_mean_size": 8.9}, "r²SCAN-D4 against ωB97M-V": {"on_each_member's_sign": {"agree": 17, "disagree": 0}, "on_each_pair's_order": {"agree": 126, "disagree": 3, "too_close_to_tell": 7}, "mean_difference": -0.677, "mean_absolute_difference_as_percent_of_the_mean_size": 8.2, "mean_absolute_difference_in_changes_between_members_as_percent_of_their_mean_size": 19.6}, "B2GP-PLYP-D3(BJ) against ωB97M-V": {"on_each_member's_sign": {"agree": 17, "disagree": 0}, "on_each_pair's_order": {"agree": 116, "disagree": 13, "too_close_to_tell": 7}, "mean_difference": -1.01, "mean_absolute_difference_as_percent_of_the_mean_size": 12.2, "mean_absolute_difference_in_changes_between_members_as_percent_of_their_mean_size": 37.3}, "CCSD(T) against ωB97M-V": {"on_each_member's_sign": {"agree": 9, "disagree": 0}, "on_each_pair's_order": {"agree": 34, "disagree": 1, "too_close_to_tell": 1}, "mean_difference": -0.554, "mean_absolute_difference_as_percent_of_the_mean_size": 6.2, "mean_absolute_difference_in_changes_between_members_as_percent_of_their_mean_size": 23.6}}}, {"quantity": "the adiabatic ionisation energy, in eV", "methods_and_checks": ["Single points in PySCF, in a triple-zeta basis with diffuse functions (quadruple zeta for CCSD(T)), on ωB97X-D3(BJ) structures, with a shared spin–orbit shift and, unless the value is vertical, zero-point energy. A member may never have been made. Each ion has the lowest form that any start reached. Other isomers weren't searched for, and may lie lower. The check that follows covers only the members that are marked as within it. On 23 measured adiabatic ionisation energies of transition metals' compounds (small oxides, carbonyls, Cp compounds and three monofluorides), ωB97M-V is off by a mean of 0.22 eV (2.9%), which passes the limit of 5% that was set beforehand, as do its trends."], "members": [{"member": "VH4 (X = H)", "note": "VH4⁺ has 2 new H–H contacts at a bonding distance (0.83 Å). So this value isn't comparable with an intact ion's. In the reference determinant of CCSD(T), VH4⁺ is a mixture of spins (⟨S²⟩ is 2.22, against 2.00 for a pure triplet), which makes CCSD(T) and B2GP-PLYP-D3(BJ) less sure.", "ωB97M-V": 6.44, "PBE0-D3(BJ)": 6.47, "r²SCAN-D4": 6.89, "B2GP-PLYP-D3(BJ)": 6.43, "CCSD(T)": 6.76}, {"member": "VMe4 (X = Me)", "ωB97M-V": 7.19, "PBE0-D3(BJ)": 7.11, "r²SCAN-D4": 6.84, "B2GP-PLYP-D3(BJ)": 6.83, "CCSD(T)": 7.05}, {"member": "VEt4 (X = Et)", "note": "VEt4⁺ has 3 new V–C contacts at a bonding distance (2.36, 2.39 Å), 4 new V–H contacts at a bonding distance (1.93, 1.94, 2.09, 2.10 Å) and 1 new C–C contact at a bonding distance (1.53 Å). So this value isn't comparable with an intact ion's.", "ωB97M-V": 5.51, "PBE0-D3(BJ)": 5.49, "r²SCAN-D4": 5.8, "B2GP-PLYP-D3(BJ)": 5.75}, {"member": "V(vinyl)4 (X = vinyl, vinyl)", "note": "V(vinyl)4⁺ has 4 new V–C contacts at a bonding distance (2.29, 2.32, 2.37, 2.38 Å), 2 new V–H contacts at a bonding distance (2.03, 2.07 Å) and 1 new C–C contact at a bonding distance (1.46 Å). So this value isn't comparable with an intact ion's.", "ωB97M-V": 4.67, "PBE0-D3(BJ)": 4.61, "r²SCAN-D4": 4.72, "B2GP-PLYP-D3(BJ)": 4.96}, {"member": "VF4 (X = F)", "note": "CCSD(T) is unsure, since its triples move it by 1.05 eV for this value. VF4 keeps 1 imaginary mode, of up to 88i cm⁻¹, which pushing the atoms that way didn't remove.", "ωB97M-V": 10.72, "PBE0-D3(BJ)": 10.56, "r²SCAN-D4": 9.92, "B2GP-PLYP-D3(BJ)": 10.19, "CCSD(T)": 10.4}, {"member": "VCl4 (X = Cl)", "note": "ωB97M-V is 0.60 eV from CCSD(T) for this value, so the main value is unsure. CCSD(T) is unsure, since its triples move it by 1.00 eV for this value.", "ωB97M-V": 9.51, "PBE0-D3(BJ)": 9.27, "r²SCAN-D4": 8.8, "B2GP-PLYP-D3(BJ)": 8.42, "CCSD(T)": 8.9}, {"member": "VBr4 (X = Br)", "note": "ωB97M-V is 0.69 eV from CCSD(T) for this value, so the main value is unsure. CCSD(T) is unsure, since its triples move it by 0.97 eV for this value. Its own record has more doubts.", "ωB97M-V": 9.07, "PBE0-D3(BJ)": 8.78, "r²SCAN-D4": 8.34, "B2GP-PLYP-D3(BJ)": 7.67, "CCSD(T)": 8.39}, {"member": "VI4 (X = I)", "note": "ωB97M-V is 0.79 eV from CCSD(T) for this value, so the main value is unsure. CCSD(T) is unsure, since its triples move it by 0.92 eV for this value. Its own record has more doubts.", "ωB97M-V": 8.56, "PBE0-D3(BJ)": 8.22, "r²SCAN-D4": 7.84, "B2GP-PLYP-D3(BJ)": 6.77, "CCSD(T)": 7.78}, {"member": "V(NCO)4 (X = NCO, isocyanato)", "ωB97M-V": 8.75, "PBE0-D3(BJ)": 8.46, "r²SCAN-D4": 7.99, "B2GP-PLYP-D3(BJ)": 7.71}, {"member": "V(NH2)4 (X = NH2, amido)", "note": "ωB97M-V is 0.41 eV from CCSD(T) for this value, so the main value is unsure. CCSD(T) is unsure, since its triples move it by 0.76 eV for this value.", "ωB97M-V": 7.05, "PBE0-D3(BJ)": 6.89, "r²SCAN-D4": 6.52, "B2GP-PLYP-D3(BJ)": 6.36, "CCSD(T)": 6.64}, {"member": "V(NHMe)4 (X = NHMe, methylamido)", "ωB97M-V": 6.42, "PBE0-D3(BJ)": 6.22, "r²SCAN-D4": 5.83, "B2GP-PLYP-D3(BJ)": 5.53}, {"member": "V(NMe2)4 (X = NMe2, dimethylamido)", "ωB97M-V": 6.12, "PBE0-D3(BJ)": 5.92, "r²SCAN-D4": 5.51, "B2GP-PLYP-D3(BJ)": 5.06}, {"member": "V(NEtMe)4 (X = NEtMe, ethylmethylamido)", "ωB97M-V": 5.93, "PBE0-D3(BJ)": 5.75, "r²SCAN-D4": 5.34, "B2GP-PLYP-D3(BJ)": 4.87}, {"member": "V(OH)4 (X = OH, hydroxo)", "note": "CCSD(T) is unsure, since its triples move it by 0.87 eV for this value.", "ωB97M-V": 8.11, "PBE0-D3(BJ)": 7.95, "r²SCAN-D4": 7.46, "B2GP-PLYP-D3(BJ)": 7.51, "CCSD(T)": 7.77}, {"member": "V(OMe)4 (X = OMe, methoxo)", "ωB97M-V": 7.08, "PBE0-D3(BJ)": 6.86, "r²SCAN-D4": 6.39, "B2GP-PLYP-D3(BJ)": 6.22}, {"member": "V(SH)4 (X = SH, sulfanyl)", "note": "ωB97M-V is 0.52 eV from CCSD(T) for this value, so the main value is unsure. CCSD(T) is unsure, since its triples move it by 0.76 eV for this value.", "ωB97M-V": 8.41, "PBE0-D3(BJ)": 8.26, "r²SCAN-D4": 7.92, "B2GP-PLYP-D3(BJ)": 7.37, "CCSD(T)": 7.89}, {"member": "V(SMe)4 (X = SMe, methanethiolato)", "note": "The double hybrid lies 0.66 eV outside the other functionals' range for this value. Either side may be wrong, as where one determinant describes a species badly.", "ωB97M-V": 7.6, "PBE0-D3(BJ)": 7.4, "r²SCAN-D4": 7.07, "B2GP-PLYP-D3(BJ)": 6.41}], "agreement": {"margin": 0.05, "all methods": {"on_each_member's_sign": {"agree": 17, "disagree": 0}, "on_each_pair's_order": {"agree": 119, "disagree": 11, "too_close_to_tell": 6}}, "PBE0-D3(BJ) against ωB97M-V": {"on_each_member's_sign": {"agree": 17, "disagree": 0}, "on_each_pair's_order": {"agree": 133, "disagree": 0, "too_close_to_tell": 3}, "mean_difference": -0.172, "mean_absolute_difference_as_percent_of_the_mean_size": 2.3, "mean_absolute_difference_in_changes_between_members_as_percent_of_their_mean_size": 6.0}, "r²SCAN-D4 against ωB97M-V": {"on_each_member's_sign": {"agree": 17, "disagree": 0}, "on_each_pair's_order": {"agree": 127, "disagree": 5, "too_close_to_tell": 4}, "mean_difference": -0.468, "mean_absolute_difference_as_percent_of_the_mean_size": 7.5, "mean_absolute_difference_in_changes_between_members_as_percent_of_their_mean_size": 20.3}, "B2GP-PLYP-D3(BJ) against ωB97M-V": {"on_each_member's_sign": {"agree": 17, "disagree": 0}, "on_each_pair's_order": {"agree": 120, "disagree": 11, "too_close_to_tell": 5}, "mean_difference": -0.769, "mean_absolute_difference_as_percent_of_the_mean_size": 11.1, "mean_absolute_difference_in_changes_between_members_as_percent_of_their_mean_size": 34.4}, "CCSD(T) against ωB97M-V": {"on_each_member's_sign": {"agree": 9, "disagree": 0}, "on_each_pair's_order": {"agree": 33, "disagree": 2, "too_close_to_tell": 1}, "mean_difference": -0.387, "mean_absolute_difference_as_percent_of_the_mean_size": 5.5, "mean_absolute_difference_in_changes_between_members_as_percent_of_their_mean_size": 23.6}}}, {"quantity": "the adiabatic electron affinity, in eV", "methods_and_checks": ["Single points in PySCF, in a triple-zeta basis with diffuse functions (quadruple zeta for CCSD(T)), on ωB97X-D3(BJ) structures, with a shared spin–orbit shift and, unless the value is vertical, zero-point energy. A member may never have been made. Each ion has the lowest form that any start reached. Other isomers weren't searched for, and may lie lower. The check that follows covers only the members that are marked as within it. On 36 measured adiabatic electron affinities of transition metals' compounds (mostly oxides and carbonyls, with only two halides), ωB97M-V is off by a mean of 0.20 eV (9.8%), which passes the limit of 12% that was set beforehand, as do its trends."], "members": [{"member": "VH4 (X = H)", "ωB97M-V": 2.55, "PBE0-D3(BJ)": 2.5, "r²SCAN-D4": 2.38, "B2GP-PLYP-D3(BJ)": 2.43, "CCSD(T)": 2.44}, {"member": "VMe4 (X = Me)", "ωB97M-V": 1.68, "PBE0-D3(BJ)": 1.52, "r²SCAN-D4": 1.3, "B2GP-PLYP-D3(BJ)": 1.43, "CCSD(T)": 1.55}, {"member": "VEt4 (X = Et)", "ωB97M-V": 1.56, "PBE0-D3(BJ)": 1.38, "r²SCAN-D4": 1.18, "B2GP-PLYP-D3(BJ)": 1.24}, {"member": "V(vinyl)4 (X = vinyl, vinyl)", "ωB97M-V": 2.25, "PBE0-D3(BJ)": 2.07, "r²SCAN-D4": 1.92, "B2GP-PLYP-D3(BJ)": 1.84}, {"member": "VF4 (X = F)", "note": "CCSD(T) is unsure, since its triples move it by 0.65 eV for this value. VF4 keeps 1 imaginary mode, of up to 88i cm⁻¹, which pushing the atoms that way didn't remove.", "ωB97M-V": 3.21, "PBE0-D3(BJ)": 2.98, "r²SCAN-D4": 2.52, "B2GP-PLYP-D3(BJ)": 3.12, "CCSD(T)": 3.15}, {"member": "VCl4 (X = Cl)", "note": "ωB97M-V is 0.41 eV from CCSD(T) for this value, so the main value is unsure. CCSD(T) is unsure, since its triples move it by 0.87 eV for this value.", "ωB97M-V": 4.28, "PBE0-D3(BJ)": 3.98, "r²SCAN-D4": 3.58, "B2GP-PLYP-D3(BJ)": 3.73, "CCSD(T)": 3.87}, {"member": "VBr4 (X = Br)", "note": "ωB97M-V is 0.52 eV from CCSD(T) for this value, so the main value is unsure. CCSD(T) is unsure, since its triples move it by 0.95 eV for this value.", "ωB97M-V": 4.38, "PBE0-D3(BJ)": 4.04, "r²SCAN-D4": 3.64, "B2GP-PLYP-D3(BJ)": 3.57, "CCSD(T)": 3.86}, {"member": "VI4 (X = I)", "note": "ωB97M-V is 0.68 eV from CCSD(T) for this value, so the main value is unsure. CCSD(T) is unsure, since its triples move it by 0.98 eV for this value.", "ωB97M-V": 4.5, "PBE0-D3(BJ)": 4.1, "r²SCAN-D4": 3.73, "B2GP-PLYP-D3(BJ)": 3.41, "CCSD(T)": 3.82}, {"member": "V(NCO)4 (X = NCO, isocyanato)", "note": "ωB97M-V lies 0.36 eV outside the other functionals' range for this value, so the main value is unsure. In smaller compounds of transition metals where it did so, CCSD(T) usually lay towards the others.", "ωB97M-V": 4.39, "PBE0-D3(BJ)": 4.03, "r²SCAN-D4": 3.58, "B2GP-PLYP-D3(BJ)": 4.01}, {"member": "V(NH2)4 (X = NH2, amido)", "ωB97M-V": 0.75, "PBE0-D3(BJ)": 0.48, "r²SCAN-D4": 0.2, "B2GP-PLYP-D3(BJ)": 0.42, "CCSD(T)": 0.5}, {"member": "V(NHMe)4 (X = NHMe, methylamido)", "ωB97M-V": 0.61, "PBE0-D3(BJ)": 0.35, "r²SCAN-D4": 0.09, "B2GP-PLYP-D3(BJ)": 0.14}, {"member": "V(NMe2)4 (X = NMe2, dimethylamido)", "ωB97M-V": 0.72, "PBE0-D3(BJ)": 0.49, "r²SCAN-D4": 0.25, "B2GP-PLYP-D3(BJ)": 0.17}, {"member": "V(NEtMe)4 (X = NEtMe, ethylmethylamido)", "ωB97M-V": 0.77, "PBE0-D3(BJ)": 0.52, "r²SCAN-D4": 0.28, "B2GP-PLYP-D3(BJ)": 0.2}, {"member": "V(OH)4 (X = OH, hydroxo)", "note": "CCSD(T) is unsure, since its triples move it by 0.60 eV for this value.", "ωB97M-V": 1.52, "PBE0-D3(BJ)": 1.25, "r²SCAN-D4": 0.89, "B2GP-PLYP-D3(BJ)": 1.3, "CCSD(T)": 1.34}, {"member": "V(OMe)4 (X = OMe, methoxo)", "ωB97M-V": 1.41, "PBE0-D3(BJ)": 1.19, "r²SCAN-D4": 0.81, "B2GP-PLYP-D3(BJ)": 1.03}, {"member": "V(SH)4 (X = SH, sulfanyl)", "note": "ωB97M-V is 0.50 eV from CCSD(T) for this value, so the main value is unsure. CCSD(T) is unsure, since its triples move it by 0.84 eV for this value.", "ωB97M-V": 3.22, "PBE0-D3(BJ)": 2.93, "r²SCAN-D4": 2.57, "B2GP-PLYP-D3(BJ)": 2.47, "CCSD(T)": 2.72}, {"member": "V(SMe)4 (X = SMe, methanethiolato)", "note": "ωB97M-V lies 0.34 eV outside the other functionals' range for this value, so the main value is unsure. In smaller compounds of transition metals where it did so, CCSD(T) usually lay towards the others.", "ωB97M-V": 2.6, "PBE0-D3(BJ)": 2.25, "r²SCAN-D4": 1.89, "B2GP-PLYP-D3(BJ)": 1.72}], "agreement": {"margin": 0.05, "all methods": {"on_each_member's_sign": {"agree": 17, "disagree": 0}, "on_each_pair's_order": {"agree": 121, "disagree": 8, "too_close_to_tell": 7}}, "PBE0-D3(BJ) against ωB97M-V": {"on_each_member's_sign": {"agree": 17, "disagree": 0}, "on_each_pair's_order": {"agree": 128, "disagree": 0, "too_close_to_tell": 8}, "mean_difference": -0.255, "mean_absolute_difference_as_percent_of_the_mean_size": 10.7, "mean_absolute_difference_in_changes_between_members_as_percent_of_their_mean_size": 5.9}, "r²SCAN-D4 against ωB97M-V": {"on_each_member's_sign": {"agree": 17, "disagree": 0}, "on_each_pair's_order": {"agree": 127, "disagree": 0, "too_close_to_tell": 9}, "mean_difference": -0.564, "mean_absolute_difference_as_percent_of_the_mean_size": 23.7, "mean_absolute_difference_in_changes_between_members_as_percent_of_their_mean_size": 12.5}, "B2GP-PLYP-D3(BJ) against ωB97M-V": {"on_each_member's_sign": {"agree": 17, "disagree": 0}, "on_each_pair's_order": {"agree": 122, "disagree": 5, "too_close_to_tell": 9}, "mean_difference": -0.481, "mean_absolute_difference_as_percent_of_the_mean_size": 20.2, "mean_absolute_difference_in_changes_between_members_as_percent_of_their_mean_size": 19.3}, "CCSD(T) against ωB97M-V": {"on_each_member's_sign": {"agree": 9, "disagree": 0}, "on_each_pair's_order": {"agree": 32, "disagree": 0, "too_close_to_tell": 4}, "mean_difference": -0.316, "mean_absolute_difference_as_percent_of_the_mean_size": 10.9, "mean_absolute_difference_in_changes_between_members_as_percent_of_their_mean_size": 15.9}}}, {"quantity": "the peak of the total cross section for ionisation by electrons, in Å²", "methods_and_checks": ["The binary-encounter-Bethe (BEB) model, on PySCF's Hartree–Fock orbitals with its threshold moved to DFT's ionisation energy, or on G₀W₀'s levels from ωB97X-D3(BJ). Both have core potentials beyond Ne. On 1 measured peak cross section of a transition metal's compound, BEB on Hartree–Fock's levels is off by 0.30 Å² (2.0%), but that is too few to judge."], "members": [{"member": "VH4 (X = H)", "BEB on Hartree–Fock's levels": 5.49, "BEB on G₀W₀'s levels": 5.93}, {"member": "VMe4 (X = Me)", "BEB on Hartree–Fock's levels": 15.9, "BEB on G₀W₀'s levels": 18.1}, {"member": "VEt4 (X = Et)", "BEB on Hartree–Fock's levels": 26.3, "BEB on G₀W₀'s levels": 30.3}, {"member": "V(vinyl)4 (X = vinyl, vinyl)", "BEB on Hartree–Fock's levels": 23.3, "BEB on G₀W₀'s levels": 26.4}, {"member": "VF4 (X = F)", "note": "VF4 keeps 1 imaginary mode, of up to 88i cm⁻¹, which pushing the atoms that way didn't remove.", "BEB on Hartree–Fock's levels": 6.31, "BEB on G₀W₀'s levels": 7.86}, {"member": "VCl4 (X = Cl)", "BEB on Hartree–Fock's levels": 14.3, "BEB on G₀W₀'s levels": 16.6}, {"member": "VBr4 (X = Br)", "BEB on Hartree–Fock's levels": 17.7, "BEB on G₀W₀'s levels": 20.1}, {"member": "VI4 (X = I)", "BEB on Hartree–Fock's levels": 22.8, "BEB on G₀W₀'s levels": 25.6}, {"member": "V(NCO)4 (X = NCO, isocyanato)", "BEB on Hartree–Fock's levels": 17.8, "BEB on G₀W₀'s levels": 21.5}, {"member": "V(NH2)4 (X = NH2, amido)", "BEB on Hartree–Fock's levels": 14.0, "BEB on G₀W₀'s levels": 16.5}, {"member": "V(NHMe)4 (X = NHMe, methylamido)", "BEB on Hartree–Fock's levels": 24.4, "BEB on G₀W₀'s levels": 28.8}, {"member": "V(NMe2)4 (X = NMe2, dimethylamido)", "BEB on Hartree–Fock's levels": 34.5, "BEB on G₀W₀'s levels": 40.6}, {"member": "V(NEtMe)4 (X = NEtMe, ethylmethylamido)", "BEB on Hartree–Fock's levels": 44.6, "BEB on G₀W₀'s levels": 52.5}, {"member": "V(OH)4 (X = OH, hydroxo)", "BEB on Hartree–Fock's levels": 9.88, "BEB on G₀W₀'s levels": 12.0}, {"member": "V(OMe)4 (X = OMe, methoxo)", "BEB on Hartree–Fock's levels": 19.8, "BEB on G₀W₀'s levels": 23.5}, {"member": "V(SH)4 (X = SH, sulfanyl)", "BEB on Hartree–Fock's levels": 18.4, "BEB on G₀W₀'s levels": 20.8}, {"member": "V(SMe)4 (X = SMe, methanethiolato)", "BEB on Hartree–Fock's levels": 29.3, "BEB on G₀W₀'s levels": 33.7}], "agreement": {"BEB on G₀W₀'s levels against BEB on Hartree–Fock's levels": {"on_each_member's_sign": {"agree": 17, "disagree": 0}, "on_each_pair's_order": {"agree": 135, "disagree": 1}, "mean_difference": 3.29, "mean_absolute_difference_as_percent_of_the_mean_size": 16.2, "mean_absolute_difference_in_changes_between_members_as_percent_of_their_mean_size": 17.1}}}, {"quantity": "the mean static electronic polarisability, in Å³", "methods_and_checks": ["ωB97M-V without its VV10 term, in PySCF, with all electrons in x2c-TZVPPall and diffuse functions. The polarisability is the electronic part alone, from the dipole in small static fields. The check that follows covers only the members that are marked as within it. On 16 measured polarisabilities (of hydrides, halides, three metallocenes and OsO4), ωB97M-V is off by a mean of 0.31 Å³ (3.6%), which passes the limit of 6% that was set beforehand, as do its trends."], "members": [{"member": "VH4 (X = H)", "ωB97M-V": 6.74}, {"member": "VMe4 (X = Me)", "ωB97M-V": 14.5}, {"member": "VEt4 (X = Et)", "ωB97M-V": 22.0}, {"member": "V(vinyl)4 (X = vinyl, vinyl)", "ωB97M-V": 22.1}, {"member": "VF4 (X = F)", "note": "VF4 keeps 1 imaginary mode, of up to 88i cm⁻¹, which pushing the atoms that way didn't remove.", "ωB97M-V": 5.0}, {"member": "VCl4 (X = Cl)", "ωB97M-V": 14.3}, {"member": "VBr4 (X = Br)", "ωB97M-V": 19.2}, {"member": "VI4 (X = I)", "ωB97M-V": 28.1}, {"member": "V(NCO)4 (X = NCO, isocyanato)", "ωB97M-V": 21.9}, {"member": "V(NH2)4 (X = NH2, amido)", "ωB97M-V": 11.8}, {"member": "V(NHMe)4 (X = NHMe, methylamido)", "ωB97M-V": 19.7}, {"member": "V(NMe2)4 (X = NMe2, dimethylamido)", "ωB97M-V": 27.5}, {"member": "V(NEtMe)4 (X = NEtMe, ethylmethylamido)", "ωB97M-V": 34.5}, {"member": "V(OH)4 (X = OH, hydroxo)", "ωB97M-V": 8.02}, {"member": "V(OMe)4 (X = OMe, methoxo)", "ωB97M-V": 16.2}, {"member": "V(SH)4 (X = SH, sulfanyl)", "ωB97M-V": 19.5}, {"member": "V(SMe)4 (X = SMe, methanethiolato)", "ωB97M-V": 27.3}]}]}